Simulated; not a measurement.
{"formula": "BiCuPdSe3", "space_group": "P2_12_12_1", "property": "spin–orbit splittings at the band edges", "method": {"name": "r²SCAN with spin–orbit coupling", "program": "dft", "known_error": "In our tests on 11 semiconductors with no atom heavier than tellurium, r²SCAN's split-off energies were typically 5% under the measured ones (in Carrier and Wei, arXiv:cond-mat/0403409), while its gaps are usually too narrow, and its spin splittings have had only one test against measurement (Sakano et al., arXiv:1205.3005)."}, "notes": ["The bands, and so the gap, were made self-consistent with spin–orbit coupling, with no atom moved.", "Coordinates of k are in the reciprocal axes of the conventional cell.", "The remaining notes are on the crystal's structure and ground state.", "r²SCAN puts Cu's and Ag's filled d levels too high, so such a compound's gap is typically 0.6 to 1.1 eV too narrow, and can close."], "caution": "The crystal's structure or ground state is in some doubt; see the notes after the results.", "values": {"r²SCAN_gap_without_the_coupling_eV": 0.48, "r²SCAN_gap_with_the_coupling_eV": 0.39, "valence_top_at": "near k = (0.4, 0.16, 0)", "conduction_bottom_at": "near k = (0.33, 0, 0)", "valence_spin_splitting_meV": 41, "conduction_spin_splitting_meV": 35}, "structure": {"cell": {"a": 5.125, "b": 8.054, "c": 13.437}, "sites": [["Bi", "4a", 0.0879, 0.1216, 0.1326], ["Cu", "4a", 0.0301, 0.1147, 0.4393], ["Pd", "4a", 0.0068, 0.6342, 0.7503], ["Se", "4a", 0.2284, 0.1331, 0.9124], ["Se", "4a", 0.2331, 0.6331, 0.9142], ["Se", "4a", 0.2463, 0.3822, 0.7026]], "relaxed_in": "r²SCAN", "starting_structure": "a measured one from the Crystallography Open Database"}, "ground_state": {"method": "r²SCAN", "program": "dft", "energy_above_hull_meV_per_atom": 0, "magnetic_order": "none"}, "notes_on_the_results": {"notes": ["Without the coupling, neither edge is a threefold level that lies clear of the other bands, so no split-off energy is given.", "Spins at the valence edge: the band's two branches lie 41 meV apart. The edge lies 0.179 Å⁻¹ from the zone-boundary point k = (0.5, 0, 0), where time reversal makes them meet, and 173 meV higher than the band there. That is more than the splitting, so the edge has been moved by something else, and no linear coefficient describes it.", "Spins at the conduction edge: the band's two branches lie 35 meV apart, with their spins along [1 0 0]. The edge is a valley away from the k-points at which time reversal makes them meet, so it has no linear coefficient. Of such points the band comes nearest to the edge at the zone-boundary point k = (0, 0, 0.5), 151 meV higher, near which its branches part by 2αk, with α of 1.40 eV Å along [0 0 1] and next to nothing across it.", "The remaining notes are on the crystal's structure and ground state.", "The ground state's band edges weren't searched for again with spin–orbit coupling, so its gap with that may be too wide."]}, "run_times": {"this_property": ["r²SCAN+SOC single point with band energies (24 atoms, 24 k-points, with a search for the band edges over many further k-points): 5.9 min on 16 vCPUs (AMD EPYC)."]}}